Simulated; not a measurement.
{"formula": "Cs2BaPb2Se4", "space_group": "C2/m", "property": "electric field gradients and quadrupole couplings", "method": {"name": "r²SCAN+rVV10", "program": "dft", "known_error": "In our tests on 74 crystals, 83 quadrupole couplings of various elements lay typically 10% from the measured ones, and within 25% four times in five, though small ones can be far off."}, "notes": ["The gradients are for atoms at rest. Vzz is the tensor's principal value of largest size. A coupling is the size of eQVzz/h, for the isotope's tabulated quadrupole moment Q (Stone, IAEA, INDC(NDS)-0833, 2021). A site's number counts its element's sites in the structure's order.", "Spin–orbit coupling is left out, which can move the gradients at and beside Pb. In our tests it moved some heavy elements' by next to nothing, and Bi's in Bi₂Se₃ by over half.", "We haven't compared a gradient at Pb with measurement, so the known error doesn't cover it.", "The remaining notes are on the crystal's structure and ground state.", "With spin–orbit coupling a gap in r²SCAN+rVV10 is usually too narrow, so it needn't be nearer the real one than the gap without."], "caution": "The crystal's structure or ground state is in some doubt; see the notes after the results.", "structure": {"cell": {"a": 19.111, "b": 4.379, "c": 9.085, "beta": 118.28}, "sites": [["Cs", "4i", 0.1177, 0, 0.5464], ["Ba", "2a", 0, 0, 0], ["Pb", "4i", 0.3099, 0, 0.9605], ["Se", "4i", 0.1906, 0, 0.2433], ["Se", "4i", 0.4609, 0, 0.219]], "relaxed_in": "r²SCAN+rVV10", "starting_structure": "a calculated one from the Alexandria database"}, "values": {"sites": {"Cs": {"Vzz_1e21_V_per_m2": -5.13, "asymmetry": 0.5, "isotope": "133Cs", "quadrupole_coupling_size_MHz": 0.425, "highest_NQR_line_MHz": 0.089}, "Ba": {"Vzz_1e21_V_per_m2": -5.35, "asymmetry": 0.13, "Vzz_axis": "at 51° to its shortest bond (to Se)", "isotope": "137Ba", "quadrupole_coupling_size_MHz": 30.5, "highest_NQR_line_MHz": 15.3}, "Pb": {"Vzz_1e21_V_per_m2": -20.1, "asymmetry": 0.12}, "Se1": {"Vzz_1e21_V_per_m2": -18.0, "asymmetry": 0.77}, "Se2": {"Vzz_1e21_V_per_m2": 23.4, "asymmetry": 0.23}}}, "ground_state": {"method": "r²SCAN+rVV10", "program": "dft", "energy_above_hull_meV_per_atom": 12, "magnetic_order": "none"}, "notes_on_the_results": {"notes": ["The remaining notes are on the crystal's structure and ground state.", "Spin–orbit coupling narrows the gap in r²SCAN+rVV10 little, if at all. In our tests on such compounds of Pb, Bi or Po, that gap was typically 20 to 30% narrower than HSE06's, which may itself be too wide."]}, "run_times": {"this_property": ["r²SCAN+rVV10 single point with electric field gradients (9 atoms, 135 k-points): 9 s on 16 vCPUs (Intel Xeon)."]}}